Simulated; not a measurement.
{"formula": "C8H11ClN4S", "space_group": "P-1", "property": "orbital make-up of the electronic states", "method": {"name": "r²SCAN+rVV10, with Löwdin's projections of the states", "program": "our DFT code", "known_error": "In our tests on 61 crystals, our DFT code and VASP agreed within 0.05 eV on a centre and 1 point on a share nine times in ten, but another choice of orbitals often changes a share by 10 to 60% of itself, and typically moves a centre by 0.1 eV, or by 0.3 for an early metal's d and 0.7 for a metal's p."}, "notes": ["Our DFT code projects the states on free atoms' orbitals, made orthogonal by Löwdin's method, and our own script averages over energy, so counts and shares are approximate.", "A shell's centre is the mean energy of the middle 80% of its filled states, over all its element's atoms, and its marks are the means around their 10% and 90% points. Its count includes its share of the bonds, so a formally empty shell has one too.", "What a shell has below the lowest energy that is counted, as in the 2s bands of N, O and F, is left out, so its count can be short.", "Energies are from the valence-band top, and states are counted down to −12 eV. A shell may have gaps between its marks, so its centre is a mean and needn't be a level. Weight in a distant band can pull a mark far out, and the centre too.", "The shares of the highest filled and the lowest empty state are means over any states that are degenerate with them. Those within 0.3 eV can differ, since a flatter band nearby can outweigh that state.", "The rest of the states lies in shells that aren't named, such as most elements' outer s, or in no orbital, as between the atoms.", "The remaining notes are on the crystal's structure and ground state.", "In a crystal of molecules, the gap in r²SCAN+rVV10 was typically 35 to 45% narrower than by G₀W₀ in our tests."], "structure": {"cell": {"a": 7.35, "b": 8.519, "c": 9.609, "alpha": 111.3, "beta": 92.18, "gamma": 114.67}, "sites": [["C", "2i", 0.1098, 0.295, 0.4788], ["C", "2i", 0.225, 0.7561, 0.8895], ["C", "2i", 0.2332, 0.7473, 0.033], ["C", "2i", 0.2619, 0.6325, 0.6454], ["C", "2i", 0.2648, 0.9102, 0.1556], ["C", "2i", 0.263, 0.2168, 0.8002], ["C", "2i", 0.2652, 0.0587, 0.006], ["C", "2i", 0.3216, 0.5342, 0.3889], ["H", "2i", 0.0049, 0.222, 0.3666], ["H", "2i", 0.0254, 0.2834, 0.568], ["H", "2i", 0.114, 0.0971, 0.7345], ["H", "2i", 0.2105, 0.2293, 0.4748], ["H", "2i", 0.2022, 0.4953, 0.2936], ["H", "2i", 0.221, 0.6219, 0.0445], ["H", "2i", 0.2751, 0.3449, 0.7915], ["H", "2i", 0.3498, 0.7757, 0.6525], ["H", "2i", 0.3859, 0.1862, 0.7592], ["H", "2i", 0.4026, 0.4503, 0.3468], ["H", "2i", 0.4284, 0.6849, 0.4319], ["N", "2i", 0.1987, 0.6015, 0.7629], ["N", "2i", 0.2302, 0.4941, 0.5109], ["N", "2i", 0.241, 0.915, 0.8779], ["N", "2i", 0.2793, 0.0667, 0.1487], ["S", "2i", 0.2864, 0.2689, 0.0006], ["Cl", "2i", 0.2954, 0.9187, 0.3406]], "relaxed_in": "r²SCAN+rVV10", "starting_structure": "a measured one from the Crystallography Open Database"}, "values": {"filled_shells": {"C 2p": {"electrons_per_atom": 2.6, "centre_eV": -5.74, "lower_mark_eV": -9.1, "upper_mark_eV": -2.6}, "H 1s": {"electrons_per_atom": 0.7, "centre_eV": -5.75, "lower_mark_eV": -9.2, "upper_mark_eV": -3.0}, "N 2p": {"electrons_per_atom": 3.4, "centre_eV": -4.08, "lower_mark_eV": -9.3, "upper_mark_eV": -0.8}, "S 3p": {"electrons_per_atom": 3.8, "centre_eV": -2.76, "lower_mark_eV": -6.2, "upper_mark_eV": -0.4}, "Cl 3p": {"electrons_per_atom": 5.1, "centre_eV": -3.88, "lower_mark_eV": -7.1, "upper_mark_eV": -2.2}}, "shares_within_0.3_eV_of_the_valence_band_top_percent": {"N 2p": 37, "S 3p": 30, "C 2p": 26, "H 1s": 5, "Cl 3p": 1, "the rest": 1}, "shares_within_0.3_eV_of_the_conduction_band_bottom_percent": {"C 2p": 57, "N 2p": 32, "H 1s": 3, "Cl 3p": 2, "S 3p": 1, "the rest": 5}, "shares_of_the_highest_filled_state_percent": {"S 3p": 38, "N 2p": 28, "C 2p": 27, "H 1s": 4, "Cl 3p": 2, "the rest": 1}, "shares_of_the_lowest_empty_state_percent": {"C 2p": 56, "N 2p": 32, "Cl 3p": 3, "H 1s": 3, "S 3p": 1, "the rest": 6}}, "ground_state": {"method": "r²SCAN+rVV10", "program": "our DFT code", "energy_above_hull_meV_per_atom": 242, "magnetic_order": "none"}, "run_times": {"this_property": ["Our DFT code, r²SCAN+rVV10 single point with density of states (50 atoms, 48 k-points, 504-point k-mesh for the density of states): 2.0 min on 16 vCPUs (AMD EPYC)."]}}